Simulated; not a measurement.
{"formula": "CuMg9O10", "space_group": "C2/m", "property": "relaxed structure and formation energy", "method": {"name": "r²SCAN", "program": "dft", "known_error": "On oxides and halides in our tests, it missed measured formation enthalpies by 0.07 eV per atom and volumes by 1% on average. Its competing phases and elements may have used any of our builds. Put on one zero, their energies agreed within 0.13 meV per atom in nine of ten, but about one magnetic run in fifty ended in another state."}, "notes": ["A learned potential took the relaxation's first steps, and DFT finished it. No distortion of lower symmetry was looked for, except any that an order of spins or orbitals brings, so the crystal may be unstable against one.", "The hull is built from a list of measured and predicted phases of these elements, in the same method. Most of those were relaxed by a learned potential and then loosely by DFT, which in a few left the potential's cell as it was.", "In our tests the cohesive energies of 22 transition metals missed by 0.4 eV per atom on average, and a compound carries its elements' errors in proportion.", "A label such as Mg1 counts that element's sites, in the structure's order.", "The formation energy is relative to fcc Cu, hcp Mg and O₂ molecules.", "Our list of phases has no other structure of this formula, so none was compared.", "The relaxed crystal is itself among the listed phases, one from the Materials Project.", "r²SCAN can choose the wrong magnetic order, or give one to a crystal that really has none."], "caution": "Some of these results are doubtful; see the notes after them.", "values": {"formation_energy_eV_per_atom": -2.723, "energy_above_hull_meV_per_atom": 29, "cohesive_energy_eV_per_atom": 5.11, "band_gap_eV": 0.64, "density_g_per_cm3": 3.94, "volume_Å3_per_atom": 9.31, "magnetic_order": "antiferromagnetic", "kind_of_order_is_decided_in_this_method": true, "net_moment_μB_per_formula_unit": 0.0, "dimensions_of_bonding": 3, "is_polar": false, "nearest_neighbours_Å": {"Cu–O": 2.03, "Mg–O": 2.04}, "neighbours": {"Cu": "6 O (2 at 2.03 and 4 at 2.18 Å) [CuO₆ octahedron, angles 87 to 93°]", "Mg1, Mg2, Mg3, Mg4 and Mg5": "6 O at 2.04 to 2.17 Å [MgO₆ octahedron]", "O1, O3 and O4": "6 Mg at 2.07 to 2.12 Å", "O2": "1 Cu at 2.03 Å and 5 Mg (2 at 2.12, 2 at 2.13 and 1 at 2.17 Å)", "O5": "4 Mg (1 at 2.04, 1 at 2.05 and 2 at 2.07 Å) and 2 Cu at 2.18 Å"}, "shortest_distances_of_other_pairs_Å": {"Mg–Mg": 2.94, "Cu–Mg": 2.95, "Cu–Cu": 2.99}, "lowest_mixture_of_other_formulas": [{"formula": "MgO", "space_group": "Fm-3m", "share_of_atoms": 0.9, "formation_energy_eV_per_atom": -2.973, "structure_is_from": "the Materials Project"}, {"formula": "CuO", "space_group": "C2/c", "share_of_atoms": 0.1, "formation_energy_eV_per_atom": -0.771, "structure_is_from": "the Materials Project"}], "energy_above_that_mixture_meV_per_atom": 29}, "structure": {"cell": {"a": 12.827, "b": 2.993, "c": 9.899, "beta": 101.32}, "sites": [["Cu", "2a", 0, 0, 0], ["Mg", "2d", 0, 0.5, 0.5], ["Mg", "4i", 0.1009, 0, 0.3022], ["Mg", "4i", 0.1995, 0, 0.6004], ["Mg", "4i", 0.3023, 0, 0.898], ["Mg", "4i", 0.403, 0, 0.2004], ["O", "4i", 0.0498, 0, 0.6493], ["O", "4i", 0.1468, 0, 0.9523], ["O", "4i", 0.2517, 0, 0.2484], ["O", "4i", 0.3491, 0, 0.5487], ["O", "4i", 0.4468, 0, 0.8408]], "relaxed_in": "r²SCAN", "before_relaxation": {"source": "a calculated one from the Materials Project", "space_group": "C2/m", "cell": {"a": 13.02, "b": 3.025, "c": 10.014, "beta": 101.49}, "sites": [["Cu", "2a", 0, 0, 0], ["Mg", "2d", 0, 0.5, 0.5], ["Mg", "4i", 0.101, 0, 0.3016], ["Mg", "4i", 0.1992, 0, 0.5998], ["Mg", "4i", 0.3023, 0, 0.8999], ["Mg", "4i", 0.4021, 0, 0.2008], ["O", "4i", 0.0496, 0, 0.6499], ["O", "4i", 0.1492, 0, 0.9501], ["O", "4i", 0.2512, 0, 0.2485], ["O", "4i", 0.3495, 0, 0.5495], ["O", "4i", 0.447, 0, 0.8421]]}}, "notes_on_the_results": {"notes": ["Through its 6 O, Cu shares edges with 2 Cu and 10 Mg, and corners with 6 Mg. Through its 6 O, each Mg shares edges with 0 to 2 Cu and 10 to 12 Mg, and corners with 0 to 2 Cu and 4 to 6 Mg (Mg–O–Mg 175 to 180°).", "Whether the band gap is direct is left open, since the calculated cell, of 40 atoms, is nearly 20 copies of a smaller one, whose bands it folds together.", "Without a U, the gap in r²SCAN of a compound with moments on an open d shell can be several times too narrow."]}, "run_times": {"relaxation_and_ground_state": ["r²SCAN single point, 2 runs (20 atoms): 13 s (120 k-points, light settings) and 18 s (60 k-points, spin-polarised) on 4 vCPUs (AMD EPYC).", "r²SCAN single point, 15 runs (spin-polarised): from 6 s (20 atoms, 120 k-points, light settings) to 38 s (80 atoms, 36 k-points, light settings) on 16 vCPUs (AMD EPYC), summing to 3.7 min.", "r²SCAN relaxation (20 atoms, 120 k-points, spin-polarised, 6 steps): 14 s on 16 vCPUs (AMD EPYC).", "r²SCAN single point with band energies, 2 runs (40 atoms, 162 k-points, spin-polarised): 34 s (bands at 25 k-points) and 60 s (bands at 110 k-points) on 16 vCPUs (AMD EPYC).", "Together these used 90 vCPU-minutes."]}}